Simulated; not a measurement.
{"material": "amorphous SiO₂/largely crystalline HfO₂ with an oxide layer of 75% Y and 25% W", "family": "dipole layers between amorphous silica and largely crystalline hafnia", "design": {"dopant": "Y", "codopant": "W", "share": 25}, "added_cations_1e14_per_cm2": {"W": 1.81, "Y": 5.44}, "method": "Learned potentials made this structure. NEP89 quenched the two films, and PET-MAD relaxed them, and then, with every mass set to 25 u, melted the middle of the stack at 5000 K, held it at 3200 K for 4.5 ps, cooled it to 1400 K in 9 ps and then to 100 K, and relaxed it. r²SCAN at 500 eV (PAW, Γ point, dipole correction) then relaxed it for up to 12 steps, towards 0.12 eV/Å. Atoms tagged 0 stayed where the potentials put them, and those tagged 2 moved as one body. The undoped stacks' and crystalline oxides' values were calculated beforehand in the DFT code, with the same PAW files. A threshold shift is the vacuum step of a blank, which is the same stack with a layer of HfO₂, less this stack's.", "check_against_measurements": "This method missed its check: for six elements, differences between mean shifts were 0.32 V off, where 0.25 was allowed and predicting no change gives 0.44. That supports a large change's direction, and not its size. The other quantities are unchecked. No measured shift was compared for W. Measured with Y alone, in other stacks: −0.14 V for 0.1 nm of its oxide, and −0.22 V for 0.7 nm (Zheng et al., IEEE Transactions on Electron Devices, 2022).", "limits": "There is no silicon channel, gate metal or fixed charge, and the layer was put at the interface by hand. The potentials have no explicit long-range electrostatics. PET-MAD's energies favour large dipoles more than r²SCAN's do, so it probably exaggerates differences between layers. The slab's free faces can set its gap. The melt's height is fixed by an assumed volume for each oxide, which the added thickness mostly repeats.", "note": "This is one small glass. Its step scatters from glass to glass by 0.6 to 1.2 V, depending on the layer, so only the mean of many is a prediction. A state's shares are as the DFT code divides it among the atoms, and another division would give other shares.", "zero_of_the_shifts": "The blank only adds HfO₂ to HfO₂, which should shift nothing, yet its vacuum step lies 0.26 ± 0.05 V from that of the stack with no layer, for an unknown cause. So the zero of these shifts is unsure by about that much, and those from the blank were mostly more negative than the measured ones.", "threshold_shift_of_all_cells_V": {"mean": -0.401, "standard_error": 0.072, "cells": 128, "mean_from_the_stack_with_no_layer": -0.137}, "r2SCAN": {"vacuum_step_hafnia_less_silica_eV": -1.536, "slab_gap_eV": 4.138, "highest_filled_state_shares": {"Si": 0.01, "O": 0.95, "Hf": 0.01, "Y": 0.02, "W": 0.0}, "lowest_empty_state_shares": {"Si": 0.0, "O": 0.45, "Hf": 0.11, "Y": 0.02, "W": 0.43}, "threshold_shift_V": -0.485, "largest_force_left_eV_per_angstrom": 0.107, "dopants": {"W": {"effective_coordination_number": 3.99, "oxygen_bond_angstrom": 1.797, "share_of_its_oxygens_on_Si": 0.11, "share_of_its_oxygens_on_Hf": 0.33}, "Y": {"effective_coordination_number": 5.53, "oxygen_bond_angstrom": 2.263, "share_of_its_oxygens_on_Si": 0.22, "share_of_its_oxygens_on_Hf": 0.63}}, "Si_O_Si_bridges": 44, "oxygens_on_one_Si": 8, "O_O_bonds": 0}, "structure_from_the_learned_potentials": {"cell_angstrom": [10.5, 10.5, 29.0], "elements": "Si O O Si O O Si O O O O O O O O O O O Si Si O Si O O O O Si Si O O Si O O Si Si O Si O Si Si O O O O Si Si O O O O O O O Si Si O O O Si Si Si O O Si O O O Si O O O Si O Hf Hf O Hf O O O Hf O O Hf O O O O O O Hf Hf Hf O O O O Hf O Hf Hf O O Hf Hf O O Hf O Hf Hf O Hf O Hf O Hf O O O O O Hf O O Hf O O O Hf O O O O O O O O O O O Hf O Hf O O O O O O O O Y W O O Y Y W Y O Y Y O O O O", "tags": "11011001011100100110111101100100010001010000011110010010001101101000101011122212211221222112121122221112122112222112111122112212112121122122111211111111111111111111111", "positions_angstrom": [[3.92, 9.918, 11.233], [3.428, 6.553, 9.699], [6.627, 9.704, 5.152], [9.197, 2.031, 11.5], [9.503, 5.93, 11.288], [6.718, 4.893, 7.346], [4.509, 2.993, 8.059], [5.881, 2.93, 8.914], [7.6, 8.615, 7.444], [8.928, 3.012, 12.71], [7.009, 6.338, 11.913], [6.756, 9.536, 9.976], [5.556, 5.339, 5.009], [1.045, 4.351, 5.67], [3.991, 9.834, 9.623], [8.348, 3.036, 8.009], [1.243, 9.675, 5.283], [7.565, 4.656, 9.928], [0.488, 6.139, 10.679], [0.204, 8.68, 6.059], [3.736, 8.359, 11.66], [6.866, 0.007, 11.288], [2.658, 0.262, 11.828], [0.48, 7.411, 9.698], [4.457, 6.346, 7.128], [7.798, 1.29, 11.015], [3.255, 6.831, 11.318], [7.862, 9.688, 6.229], [9.864, 2.401, 5.972], [0.995, 4.759, 10.016], [4.021, 10.445, 8.169], [7.293, 3.114, 5.561], [2.915, 6.08, 5.036], [0.708, 3.214, 9.61], [3.371, 5.82, 8.191], [4.822, 3.277, 6.48], [7.117, 3.914, 8.59], [0.877, 3.725, 14.337], [1.555, 5.878, 5.925], [7.949, 6.027, 10.694], [3.652, 4.265, 8.608], [3.831, 10.454, 5.048], [1.917, 5.953, 7.506], [3.85, 1.557, 8.258], [6.113, 4.17, 6.007], [1.32, 0.73, 11.013], [7.848, 7.138, 9.522], [9.736, 7.433, 16.647], [5.293, 0.147, 11.716], [1.891, 1.73, 5.901], [5.171, 9.845, 7.187], [1.72, 2.144, 10.307], [8.015, 0.734, 6.717], [0.844, 2.901, 6.406], [0.434, 7.267, 15.568], [9.223, 9.119, 5.551], [2.683, 10.059, 7.333], [0.941, 3.118, 8.019], [0.19, 8.931, 9.246], [7.802, 8.673, 9.073], [2.395, 0.167, 5.846], [7.871, 7.759, 14.435], [1.665, 6.516, 11.772], [8.362, 2.306, 6.538], [1.139, 10.018, 9.938], [4.749, 7.971, 5.129], [0.517, 7.113, 5.668], [4.431, 6.442, 5.514], [9.179, 9.374, 9.56], [0.293, 8.938, 7.666], [10.422, 0.932, 11.816], [5.069, 9.499, 5.588], [7.42, 3.887, 19.944], [6.41, 2.102, 19.873], [1.496, 10.118, 16.135], [3.73, 8.974, 22.172], [4.847, 7.225, 22.461], [6.212, 0.222, 23.933], [2.8, 9.933, 19.966], [3.728, 5.479, 22.172], [4.845, 0.224, 22.458], [2.672, 1.642, 18.629], [3.711, 3.569, 13.888], [7.51, 8.968, 23.561], [3.73, 1.976, 22.17], [10.273, 7.369, 20.238], [8.98, 5.471, 22.172], [6.256, 1.968, 21.974], [8.655, 0.218, 23.983], [8.158, 9.013, 18.693], [8.949, 7.094, 18.472], [2.262, 8.972, 23.565], [1.094, 5.594, 19.858], [3.406, 3.726, 23.984], [7.026, 5.076, 14.696], [4.937, 3.662, 20.27], [8.654, 3.717, 23.982], [4.844, 3.727, 22.458], [8.659, 7.22, 23.989], [7.507, 1.968, 23.559], [0.71, 2.766, 16.066], [7.913, 1.648, 18.685], [7.481, 5.624, 17.835], [2.259, 1.975, 23.56], [4.076, 0.039, 18.628], [0.963, 3.725, 23.934], [8.981, 8.968, 22.172], [1.105, 9.018, 19.787], [0.111, 6.265, 14.333], [10.099, 7.22, 22.464], [10.095, 3.72, 22.459], [1.01, 8.963, 21.981], [7.51, 5.469, 23.561], [0.046, 0.286, 20.287], [6.453, 8.695, 19.872], [3.411, 7.227, 23.991], [1.08, 2.067, 19.824], [2.598, 3.595, 16.626], [4.787, 5.341, 18.212], [5.233, 8.816, 18.321], [6.258, 8.966, 21.977], [6.218, 7.22, 23.935], [3.767, 3.424, 18.323], [2.156, 7.178, 19.175], [6.213, 3.723, 23.933], [2.259, 5.475, 23.564], [2.274, 4.01, 19.542], [1.006, 1.968, 21.976], [5.126, 3.377, 16.391], [6.098, 5.126, 16.408], [6.257, 5.47, 21.976], [10.471, 0.899, 15.885], [1.007, 5.469, 21.979], [10.347, 3.676, 20.358], [0.092, 2.218, 18.11], [3.405, 0.226, 23.983], [8.979, 1.967, 22.169], [5.529, 0.146, 20.264], [0.968, 7.219, 23.94], [0.964, 0.224, 23.934], [0.571, 9.587, 17.893], [6.152, 5.469, 19.824], [5.081, 7.187, 20.385], [10.095, 0.219, 22.459], [5.488, 8.848, 14.338], [3.2, 9.552, 17.044], [2.49, 1.34, 15.411], [0.843, 8.737, 14.97], [9.41, 3.673, 16.183], [4.793, 6.387, 15.682], [5.115, 1.833, 18.35], [7.71, 10.252, 15.82], [2.229, 5.37, 14.163], [7.174, 9.343, 14.381], [10.241, 5.499, 18.449], [7.556, 6.941, 20.0], [8.974, 3.688, 18.422], [9.08, 0.224, 17.586], [3.994, 2.434, 15.184], [3.634, 7.33, 17.455], [3.945, 5.991, 12.522], [5.807, 6.611, 13.59], [9.183, 4.552, 14.155], [7.573, 9.889, 12.649], [5.147, 1.28, 14.644], [9.756, 2.81, 10.173], [1.91, 6.675, 16.081]]}, "structure_after_r2SCAN": {"cell_angstrom": [10.5, 10.5, 29.0], "elements": "Si O O Si O O Si O O O O O O O O O O O Si Si O Si O O O O Si Si O O Si O O Si Si O Si O Si Si O O O O Si Si O O O O O O O Si Si O O O Si Si Si O O Si O O O Si O O O Si O Hf Hf O Hf O O O Hf O O Hf O O O O O O Hf Hf Hf O O O O Hf O Hf Hf O O Hf Hf O O Hf O Hf Hf O Hf O Hf O Hf O O O O O Hf O O Hf O O O Hf O O O O O O O O O O O Hf O Hf O O O O O O O O Y W O O Y Y W Y O Y Y O O O O", "tags": "11011001011100100110111101100100010001010000011110010010001101101000101011122212211221222112121122221112122112222112111122112212112121122122111211111111111111111111111", "positions_angstrom": [[3.933, 9.842, 11.208], [3.457, 6.556, 9.673], [6.627, 9.704, 5.152], [9.183, 1.829, 11.384], [9.531, 5.873, 11.265], [6.718, 4.893, 7.346], [4.509, 2.993, 8.059], [5.88, 2.932, 8.908], [7.6, 8.615, 7.444], [8.814, 2.726, 12.624], [7.02, 6.478, 11.75], [6.758, 9.288, 10.023], [5.556, 5.339, 5.009], [1.045, 4.351, 5.67], [3.991, 9.786, 9.6], [8.348, 3.036, 8.009], [1.243, 9.675, 5.283], [7.569, 4.604, 9.954], [0.522, 6.086, 10.676], [0.204, 8.68, 6.059], [3.761, 8.29, 11.657], [6.87, -0.141, 11.249], [2.677, 0.187, 11.813], [0.535, 7.363, 9.702], [4.457, 6.346, 7.128], [7.823, 1.082, 10.83], [3.314, 6.766, 11.293], [7.862, 9.688, 6.229], [9.864, 2.401, 5.972], [1.002, 4.682, 10.041], [4.021, 10.445, 8.169], [7.293, 3.114, 5.561], [2.915, 6.08, 5.036], [0.721, 3.146, 9.608], [3.371, 5.82, 8.191], [4.822, 3.277, 6.48], [7.117, 3.914, 8.59], [1.019, 3.244, 14.115], [1.555, 5.878, 5.925], [8.006, 6.006, 10.626], [3.652, 4.265, 8.608], [3.831, 10.454, 5.048], [1.917, 5.953, 7.506], [3.85, 1.557, 8.258], [6.113, 4.17, 6.007], [1.354, 0.652, 10.982], [8.015, 7.011, 9.36], [9.921, 6.907, 16.408], [5.306, 0.084, 11.651], [1.891, 1.73, 5.901], [5.171, 9.845, 7.187], [1.744, 2.085, 10.305], [8.015, 0.734, 6.717], [0.844, 2.901, 6.406], [0.619, 6.762, 15.334], [9.223, 9.119, 5.551], [2.683, 10.059, 7.333], [0.941, 3.118, 8.019], [0.213, 8.875, 9.244], [7.847, 8.572, 9.056], [2.395, 0.167, 5.846], [7.833, 7.701, 14.352], [1.734, 6.411, 11.748], [8.362, 2.306, 6.538], [1.192, 9.956, 9.896], [4.749, 7.971, 5.129], [0.517, 7.113, 5.668], [4.431, 6.442, 5.514], [9.199, 9.303, 9.578], [0.293, 8.938, 7.666], [10.436, 0.796, 11.756], [5.069, 9.499, 5.588], [7.618, 3.305, 19.679], [6.642, 1.507, 19.631], [1.719, 9.584, 15.871], [3.974, 8.38, 21.923], [5.091, 6.632, 22.211], [6.456, -0.371, 23.684], [3.09, 9.178, 19.623], [3.972, 4.885, 21.923], [5.089, -0.37, 22.209], [2.964, 1.048, 18.534], [3.856, 3.136, 13.655], [7.755, 8.374, 23.312], [3.974, 1.383, 21.921], [10.488, 6.771, 19.992], [9.224, 4.878, 21.923], [6.5, 1.375, 21.725], [8.899, -0.376, 23.734], [8.39, 8.426, 18.463], [9.149, 6.499, 18.239], [2.506, 8.379, 23.316], [1.281, 4.994, 19.602], [3.65, 3.132, 23.735], [7.205, 4.818, 14.5], [5.148, 3.069, 20.023], [8.899, 3.123, 23.733], [5.089, 3.133, 22.209], [8.904, 6.626, 23.74], [7.751, 1.374, 23.31], [0.865, 2.179, 15.777], [8.21, 1.032, 18.57], [7.667, 5.068, 17.598], [2.503, 1.381, 23.311], [4.337, -0.546, 18.351], [1.207, 3.131, 23.685], [9.226, 8.374, 21.922], [1.332, 8.418, 19.528], [0.243, 5.8, 14.089], [10.343, 6.626, 22.215], [10.339, 3.126, 22.21], [1.254, 8.369, 21.732], [7.754, 4.875, 23.312], [0.31, -0.302, 20.033], [6.682, 8.114, 19.622], [3.655, 6.633, 23.742], [1.3, 1.498, 19.576], [2.817, 2.885, 16.398], [4.971, 4.776, 17.994], [5.489, 8.226, 18.049], [6.502, 8.372, 21.728], [6.462, 6.626, 23.685], [4.017, 2.838, 18.111], [2.33, 6.56, 18.901], [6.457, 3.129, 23.683], [2.503, 4.881, 23.315], [2.476, 3.437, 19.262], [1.25, 1.374, 21.727], [5.29, 2.892, 16.131], [6.252, 4.64, 16.186], [6.501, 4.876, 21.727], [10.637, 0.316, 15.619], [1.252, 4.875, 21.729], [10.563, 3.096, 20.11], [0.356, 1.641, 17.84], [3.65, -0.368, 23.734], [9.223, 1.374, 21.919], [5.746, -0.44, 20.011], [1.212, 6.626, 23.69], [1.208, -0.369, 23.685], [0.822, 9.022, 17.631], [6.368, 4.895, 19.576], [5.304, 6.611, 20.133], [10.34, -0.375, 22.21], [5.396, 8.586, 14.259], [3.44, 9.039, 16.756], [2.658, 0.796, 15.067], [1.06, 8.21, 14.717], [9.564, 3.078, 15.981], [4.968, 5.945, 15.537], [5.39, 1.264, 18.063], [7.609, 10.041, 15.84], [2.342, 4.936, 13.846], [7.035, 9.245, 14.346], [10.434, 4.909, 18.184], [7.778, 6.358, 19.772], [9.19, 3.089, 18.194], [9.302, -0.358, 17.37], [4.128, 1.964, 14.93], [3.817, 6.815, 17.248], [4.038, 5.843, 12.413], [5.937, 6.417, 13.52], [9.303, 4.129, 14.077], [7.545, 9.859, 12.666], [5.353, 0.852, 14.415], [9.77, 2.694, 10.131], [2.079, 6.12, 15.816]]}, "run_times": ["melt and quench of 2 cells with the learned potential PET-MAD, 64 runs (167 atoms): 2,083 to 6,681 s each on 4 vCPUs (AMD EPYC, Intel Xeon).", "r²SCAN relaxation, 128 runs (167 atoms): 107 to 625 s each on 16 vCPUs (AMD EPYC, Intel Xeon).", "HSE06 single point, 4 runs (167 atoms): 434 to 575 s each on 16 vCPUs (AMD EPYC)."]}